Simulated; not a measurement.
{"formula": "BiInSn2Se5", "space_group": "Cmc2_1", "property": "Mössbauer parameters", "of": {"nucleus": "119Sn"}, "method": {"name": "r²SCAN+rVV10", "program": "dft", "known_error": "In our tests its isomer shifts missed 27 measured ones by 0.12 mm/s on average, and its splittings were typically a quarter off, and too large for tin(II)."}, "notes": ["The parameters are for atoms at rest. Velocities are for the γ ray of 23.87 keV. The splitting has the sign of eQVzz, for the excited level's tabulated quadrupole moment Q of −132 mb (Stone, IAEA, INDC(NDS)-0833, 2021). A site's number counts its element's sites in the structure's order.", "The isomer shift is against CaSnO₃ or SnO₂, from the density at the nucleus by a straight line that is fitted to the measured shifts of 27 sites. How well it ranks similar crystals hasn't been tested.", "Spin–orbit coupling is left out, which can move the gradients at and beside Bi, In and Sn. In our tests it moved some heavy elements' by next to nothing, and Bi's in Bi₂Se₃ by over half.", "The remaining notes are on the crystal's structure and ground state.", "Without spin–orbit coupling, the gap in r²SCAN+rVV10 of a compound of Pb, Bi or Po can be far wider than the real one, as it is in PbTe and Bi₂Te₃.", "With spin–orbit coupling a gap in r²SCAN+rVV10 is usually too narrow, so it needn't be nearer the real one than the gap without."], "caution": "The crystal's structure or ground state is in some doubt; see the notes after the results.", "structure": {"cell": {"a": 4.088, "b": 18.462, "c": 13.318}, "sites": [["Bi", "4a", 0, 0.2007, 0], ["In", "4a", 0, 0.4545, 0.4041], ["Sn", "4a", 0, 0.1284, 0.2946], ["Sn", "4a", 0, 0.1374, 0.6451], ["Se", "4a", 0, 0.0351, 0.0236], ["Se", "4a", 0, 0.2902, 0.6595], ["Se", "4a", 0, 0.3172, 0.3458], ["Se", "4a", 0, 0.3547, 0.9999], ["Se", "4a", 0, 0.4714, 0.7431]], "relaxed_in": "r²SCAN+rVV10", "starting_structure": "a calculated one from the Alexandria database"}, "values": {"sites": {"Sn1": {"isomer_shift_mm_per_s": 3.66, "quadrupole_splitting_mm_per_s": -1.23, "Vzz_1e21_V_per_m2": 14.6, "asymmetry": 0.34, "Vzz_axis": "at 89° to its shortest bond (to Se)"}, "Sn2": {"isomer_shift_mm_per_s": 3.49, "quadrupole_splitting_mm_per_s": 0.82, "Vzz_1e21_V_per_m2": -9.68, "asymmetry": 0.39, "Vzz_axis": "at 57° to its shortest bond (to Se)"}}, "mean_isomer_shift_mm_per_s": 3.58}, "ground_state": {"method": "r²SCAN+rVV10", "program": "dft", "energy_above_hull_meV_per_atom": 29, "magnetic_order": "none"}, "notes_on_the_results": {"notes": ["By Löwdin's projections, Sn1's valence shell holds 1.89 s and 1.67 p electrons, of which the p orbital along the axis of Vzz holds 0.48 electrons, and the two across it 0.60 each on average; Sn2's valence shell holds 1.86 s and 1.75 p electrons, of which the p orbital along the axis of Vzz holds 0.67 electrons, and the two across it 0.54 each on average. These counts move charge from anions to cations, so they compare only between sites with like neighbours, and to about 0.03 electron. In our tests an imbalance of under 0.2 electron followed the gradient poorly. In a few test crystals an s electron was worth about +3.6 mm/s of shift, and a p electron −0.4.", "The remaining notes are on the crystal's structure and ground state.", "The ground state's band edges weren't searched for again with spin–orbit coupling, so its gap with that may be too wide."]}, "run_times": {"this_property": ["r²SCAN+rVV10 single point with electric field gradients (18 atoms, 80 k-points): 31 s on 16 vCPUs (AMD EPYC).", "r²SCAN+rVV10 single point (18 atoms, 80 k-points): 28 s on 16 vCPUs (AMD EPYC).", "Together these used 16 vCPU-minutes."]}}